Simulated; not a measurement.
{"subject": "A step of wet etching: the Si–C bond of SiF₃–CH₂NH₂, attacked in water by water, with 3 further water molecules", "context": "The cluster is a free molecule that stands for one site of a low-k film, as made or after a plasma, with no lattice to hold it. The etchant is met in rinses and every aqueous bath. Clusters and etchants are crossed systematically, so this needn't be a workable etch, and one step's rate isn't a film's etch rate.", "cluster_smiles": "N[CH2:2][Si:1](F)(F)F", "etchant_smiles": "[OH2:3]", "numbered_atoms": "1 is the centre, 2 leaves it, and 3 or an atom like it attacks. Protons on N, O, S and halogens are free to move, so the names are of the starting forms.", "total_charge": 0, "method": {"search": "A learned potential (OrbMol-v2), with a correction for the solvent that we fitted to DFT, searched at random for the complexes, intermediates and saddles, with protons passing directly or by way of the other molecules. It kept only paths on which the named etchant breaks the named bond, though a water may bind the centre too, and which leave the cluster's other bonds whole. So an attack by another of the molecules, on another bond or on a capping group may be faster. Most of that search ran on a quicker network that we taught to copy the potential, which then refined the lowest. All structures are closed shells, so no path by way of radicals, or of the solid's own electrons and holes, was searched.", "structures_and_vibrations": "B3LYP-D4 in PySCF, in a C-PCM continuum of water with SMD's radii (but at least 2 Å for metals), then converged the lowest candidates, followed each saddle downhill to both its ends by relaxations in short steps, and gave the vibrations, by differences of its forces. Its basis is def2-SVP on H to F, and def2-TZVP on heavier atoms without the main groups' f functions, with diffuse functions on N, chalcogens and halogens. Every structure, vibration and energy here is from DFT or beyond. ", "energies": "Final energies are single points by PySCF, in the def2-TZVPD basis with density fitting, in SMD's continuum of water at 25 °C, with SMD18's radii for Br and I and at least 2 Å for each metal. Elements past Kr have def2's scalar-relativistic core potentials, and there is no other relativity, no spin–orbit coupling and no counterpoise correction. The second continuum is C-PCM, with 1.2 times the van der Waals radii (1.32 Å for H, and at least 2.4 Å for metals) and no surface tensions. The values in a vacuum are on the same structures. There most ions with two or more negative charges don't bind their last electrons, which only the basis holds in. CCSD(T) is a composite estimate of its basis limit in a vacuum, with ωB97M-V's solvation energy added: Hartree–Fock in quadruple zeta, MP2's correlation extrapolated from triple and quadruple zeta (both by PySCF), and Psi4's DLPNO-CCSD(T) less its local MP2 in triple zeta, with its normal cut-offs, but for a tight one on pairs and looser ones on triples. The bases are jun-cc-pV(n+d)Z for H, B to F and Al to Cl, cc-pwCVnZ for the d block, and aug-cc-pwCVnZ less its highest diffuse shell for the heavier p block, with core potentials from Cu on. The d block's outer cores and the heavier p block's d shells are correlated, and other cores are frozen. On 14 small reactions of ours, the local approximation was 0.014 eV (0.6% of their mean size) from canonical CCSD(T) on average, and at most 0.04 eV (3%), and bound every complex a little too weakly.", "charges_and_bond_orders": "Charges, Wiberg's bond orders (both in intrinsic atomic orbitals) and frontier levels are ωB97M-V's in SMD. Atoms are numbered by their lines in that point's own structure, and angles are in degrees.", "free_energies": "A free energy adds to each method's energy the zero-point and thermal terms of a rigid rotor and harmonic oscillator, with Grimme's free-rotor entropy for soft modes, at 1 mol/L. Each state is the lowest arrangement that was found for it, with no symmetry number or entropy of conformers, so values are for one bond. Changes of conformer and of hydrogen bonds, the moves of protons away from an intermediate's centre or within the reactants' and products' complexes, and a metal's uptake of water are all taken to be fast.", "barriers_and_rates": "The barrier is the largest rise in free energy along the path, from the separate reactants, their complex, or any intermediate that is reached before that rise's top. B3LYP-D4, with estimated thermal terms, judges which minima off the path are so reached. But where such a minimum seemed deep enough to raise the barrier, and its way in lay within about 30 kJ/mol of that top, ωB97M-V at 25 °C settles it for all methods. Every method's barrier is along the path that is lowest by ωB97M-V, which needn't be its own lowest. Rates are Eyring's, with no tunnelling or recrossing. The continuum is that of pure water at 25 °C at every temperature, which is a rough stand-in for a hot or concentrated bath, and its own entropy is counted in the energy. Bringing molecules together costs a gas's entropy here, so a barrier from the separate reactants probably grows too fast with temperature, by roughly 15 kJ/mol in 100 K, and these rates give no reliable activation energy."}, "known_errors": "These calculations missed their check against measurements, in every method. On 31 measured rates of molecules in water, ωB97M-V's barriers are 13 kJ/mol (17%) off on average, which is over a hundredfold in rate. It orders 49 of 53 clearly different pairs of molecules' rates rightly, but its differences are about as far off as the measured ones are large. Against 19 etch rates of Si, Ge and their compounds, each taken as one site's barrier, it's 27 kJ/mol (30%) off, and orders only 16 of 21 clear pairs rightly, so it doesn't predict selectivities. Its 22 activation energies are 30 kJ/mol (51%) too low on average. No molecule tested an oxidation, fluoride's attack on Si, or any bond of Si or Ge but Si–O, and nothing tested HfO₂, ZrO₂, a low-k film or any III–V compound but AlN. In our own tests, three new searches in place of the one, with an earlier and less thorough way of following them up, moved 102 barriers by 4 kJ/mol (6%) on average, 13 of them by over 10, and by at most 26. Converging and vibrating the structures again in a triple-zeta basis on every atom moved 21 smaller cases' barriers by 1.2 kJ/mol (1.4%) on average, and by at most 4. The forces leave out the grid's response. Adding it, on a finer grid, moved 34 structures' free energies by 0.3 kJ/mol on average (0.4% of a typical barrier), and by at most 3.", "separate_reactants": {"about": "The zero of every level is the cluster alone at 1 mol/L, and the etchant together with its waters at 13.8 mol/L, which is pure water's 55.3 shared among such clusters, each in the continuum.", "cluster": {"centre": "Si3", "centre's_charge": 2.04, "centre's_neighbours": [{"atoms": "Si3–C2", "group": "CH₂(N), which leaves", "length_ang": 1.837, "bond_order": 0.82, "charge": -0.6}, {"atoms": "Si3–F4", "group": "F", "length_ang": 1.597, "bond_order": 0.66, "charge": -0.57, "hydrogen_bonds_accepted": 0, "angle_from_the_leaving_atom": 113}, {"atoms": "Si3–F5", "group": "F", "length_ang": 1.597, "bond_order": 0.66, "charge": -0.57, "hydrogen_bonds_accepted": 0, "angle_from_the_leaving_atom": 113}, {"atoms": "Si3–F6", "group": "F", "length_ang": 1.598, "bond_order": 0.66, "charge": -0.57, "hydrogen_bonds_accepted": 0, "angle_from_the_leaving_atom": 113}], "highest_filled_eV": -9.633, "lowest_empty_eV": 0.89}, "etchant_with_its_waters": {"molecules": "4 H₂O", "highest_filled_eV": -11.552}}, "mechanism": "associative: the centre takes a new group, and the bond breaks afterwards", "lowest_path_found": [{"point": "the reactants' complex", "molecules": "SiCH₄NF₃ + 4 H₂O", "free_energy_at_25_C_kJ_per_mol": {"ωB97M-V": 20.1, "PBE0-D3(BJ)": 15.9, "r²SCAN-D4": 14.1, "LC-ωPBE-D3(BJ)": 19.7, "CCSD(T)": 21.7, "ωB97M-V in C-PCM": 22.8}, "energy_without_thermal_terms_by_ωB97M-V_kJ_per_mol": -27.6, "centre": "Si3", "centre's_charge": 2.03, "centre's_neighbours": [{"atoms": "Si3–C2", "group": "CH₂(N), which leaves", "length_ang": 1.842, "bond_order": 0.81, "charge": -0.61}, {"atoms": "Si3–F4", "group": "F", "length_ang": 1.596, "bond_order": 0.66, "charge": -0.57, "hydrogen_bonds_accepted": 0, "angle_from_the_leaving_atom": 113}, {"atoms": "Si3–F5", "group": "F", "length_ang": 1.596, "bond_order": 0.66, "charge": -0.57, "hydrogen_bonds_accepted": 0, "angle_from_the_leaving_atom": 112}, {"atoms": "Si3–F6", "group": "F", "length_ang": 1.594, "bond_order": 0.66, "charge": -0.57, "hydrogen_bonds_accepted": 0, "angle_from_the_leaving_atom": 114}]}, {"point": "saddle 1", "what": "Between the two ends of its descents, Si3–O10 forms and H22 moves from O10 to N1.", "unstable_mode_per_cm": "152i", "that_mode_mostly_changes": ["Si3–O10"], "free_energy_at_25_C_kJ_per_mol": {"ωB97M-V": 28.3, "PBE0-D3(BJ)": 25.9, "r²SCAN-D4": 22.5, "LC-ωPBE-D3(BJ)": 27.7, "CCSD(T)": 34.3, "ωB97M-V in C-PCM": 28.0}, "energy_without_thermal_terms_by_ωB97M-V_kJ_per_mol": -17.8, "centre": "Si3", "centre's_charge": 1.95, "centre's_neighbours": [{"atoms": "Si3–C2", "group": "CH₂(N), which leaves", "length_ang": 1.872, "bond_order": 0.8, "charge": -0.59}, {"atoms": "Si3–F4", "group": "F", "length_ang": 1.613, "bond_order": 0.64, "charge": -0.58, "hydrogen_bonds_accepted": 0, "angle_from_the_leaving_atom": 122}, {"atoms": "Si3–F5", "group": "F", "length_ang": 1.608, "bond_order": 0.64, "charge": -0.58, "hydrogen_bonds_accepted": 0, "angle_from_the_leaving_atom": 120}, {"atoms": "Si3–F6", "group": "F", "length_ang": 1.639, "bond_order": 0.59, "charge": -0.61, "hydrogen_bonds_accepted": 0, "angle_from_the_leaving_atom": 99}, {"atoms": "Si3–O10", "group": "OH₂", "length_ang": 2.253, "bond_order": 0.23, "charge": -0.73, "hydrogen_bonds_accepted": 1, "angle_from_the_leaving_atom": 83}], "other_changing_bonds": [{"atoms": "N1–H22", "length_ang": 1.583, "bond_order": 0.21}, {"atoms": "O10–H22", "length_ang": 1.041, "bond_order": 0.63}]}, {"point": "intermediate 1", "what": "an adduct", "molecules": "SiCH₆NOF₃ + 3 H₂O", "free_energy_at_25_C_kJ_per_mol": {"ωB97M-V": -56.0, "PBE0-D3(BJ)": -55.1, "r²SCAN-D4": -61.9, "LC-ωPBE-D3(BJ)": -59.6, "CCSD(T)": -51.1, "ωB97M-V in C-PCM": -51.1}, "energy_without_thermal_terms_by_ωB97M-V_kJ_per_mol": -118.8, "centre": "Si3", "centre's_charge": 1.93, "centre's_neighbours": [{"atoms": "Si3–C2", "group": "CH₂(N), which leaves", "length_ang": 1.895, "bond_order": 0.71, "charge": -0.6}, {"atoms": "Si3–F4", "group": "F", "length_ang": 1.734, "bond_order": 0.46, "charge": -0.63, "hydrogen_bonds_accepted": 1, "angle_from_the_leaving_atom": 92}, {"atoms": "Si3–F5", "group": "F", "length_ang": 1.713, "bond_order": 0.49, "charge": -0.65, "hydrogen_bonds_accepted": 0, "angle_from_the_leaving_atom": 89}, {"atoms": "Si3–F6", "group": "F", "length_ang": 1.645, "bond_order": 0.6, "charge": -0.6, "hydrogen_bonds_accepted": 0, "angle_from_the_leaving_atom": 118}, {"atoms": "Si3–O7", "group": "OH", "length_ang": 1.674, "bond_order": 0.7, "charge": -0.88, "hydrogen_bonds_accepted": 1, "angle_from_the_leaving_atom": 124}]}, {"point": "saddle 2", "what": "Between the two ends of its descents, Si3–O7 forms.", "unstable_mode_per_cm": "76i", "that_mode_mostly_changes": ["Si3–O7"], "free_energy_at_25_C_kJ_per_mol": {"ωB97M-V": -22.1, "PBE0-D3(BJ)": -13.3, "r²SCAN-D4": -24.8, "LC-ωPBE-D3(BJ)": -22.2, "CCSD(T)": -12.8, "ωB97M-V in C-PCM": -21.0}, "energy_without_thermal_terms_by_ωB97M-V_kJ_per_mol": -87.5, "centre": "Si3", "centre's_charge": 1.88, "centre's_neighbours": [{"atoms": "Si3–C2", "group": "CH₂(N), which leaves", "length_ang": 1.932, "bond_order": 0.68, "charge": -0.56}, {"atoms": "Si3–F4", "group": "F", "length_ang": 1.67, "bond_order": 0.54, "charge": -0.63, "hydrogen_bonds_accepted": 0, "angle_from_the_leaving_atom": 98}, {"atoms": "Si3–F5", "group": "F", "length_ang": 1.707, "bond_order": 0.49, "charge": -0.65, "hydrogen_bonds_accepted": 0, "angle_from_the_leaving_atom": 90}, {"atoms": "Si3–F6", "group": "F", "length_ang": 1.711, "bond_order": 0.5, "charge": -0.65, "hydrogen_bonds_accepted": 0, "angle_from_the_leaving_atom": 90}, {"atoms": "Si3–O7", "group": "OH₂", "length_ang": 2.372, "bond_order": 0.17, "charge": -0.75, "hydrogen_bonds_accepted": 0, "angle_from_the_leaving_atom": 79}, {"atoms": "Si3–O8", "group": "OH", "length_ang": 1.719, "bond_order": 0.64, "charge": -0.87, "hydrogen_bonds_accepted": 1, "angle_from_the_leaving_atom": 163}]}, {"point": "intermediate 2", "what": "an adduct", "molecules": "SiCH₈NO₂F₃ + 2 H₂O", "free_energy_at_25_C_kJ_per_mol": {"ωB97M-V": -22.4, "PBE0-D3(BJ)": -13.5, "r²SCAN-D4": -27.0, "LC-ωPBE-D3(BJ)": -23.4, "CCSD(T)": -12.9, "ωB97M-V in C-PCM": -19.6}, "energy_without_thermal_terms_by_ωB97M-V_kJ_per_mol": -92.9, "centre": "Si3", "centre's_charge": 1.87, "centre's_neighbours": [{"atoms": "Si3–C2", "group": "CH₂(N), which leaves", "length_ang": 1.928, "bond_order": 0.66, "charge": -0.57}, {"atoms": "Si3–F4", "group": "F", "length_ang": 1.704, "bond_order": 0.52, "charge": -0.65, "hydrogen_bonds_accepted": 0, "angle_from_the_leaving_atom": 96}, {"atoms": "Si3–F5", "group": "F", "length_ang": 1.701, "bond_order": 0.5, "charge": -0.65, "hydrogen_bonds_accepted": 0, "angle_from_the_leaving_atom": 93}, {"atoms": "Si3–F6", "group": "F", "length_ang": 1.704, "bond_order": 0.5, "charge": -0.65, "hydrogen_bonds_accepted": 0, "angle_from_the_leaving_atom": 96}, {"atoms": "Si3–O8", "group": "OH₂", "length_ang": 2.069, "bond_order": 0.31, "charge": -0.69, "hydrogen_bonds_accepted": 0, "angle_from_the_leaving_atom": 177}, {"atoms": "Si3–O9", "group": "OH", "length_ang": 1.766, "bond_order": 0.55, "charge": -0.87, "hydrogen_bonds_accepted": 2, "angle_from_the_leaving_atom": 98}]}, {"point": "saddle 3", "what": "Between the two ends of its descents, Si3–C2 breaks and H16 moves from O7 to C2.", "unstable_mode_per_cm": "1133i", "that_mode_mostly_changes": ["C2–H16", "O7–H16"], "free_energy_at_25_C_kJ_per_mol": {"ωB97M-V": 78.2, "PBE0-D3(BJ)": 80.1, "r²SCAN-D4": 62.1, "LC-ωPBE-D3(BJ)": 78.1, "CCSD(T)": 92.2, "ωB97M-V in C-PCM": 82.0}, "energy_without_thermal_terms_by_ωB97M-V_kJ_per_mol": 21.9, "centre": "Si3", "centre's_charge": 1.96, "centre's_neighbours": [{"atoms": "Si3–C2", "group": "CH₂(N), which leaves", "length_ang": 2.445, "bond_order": 0.23, "charge": -0.59}, {"atoms": "Si3–F4", "group": "F", "length_ang": 1.686, "bond_order": 0.52, "charge": -0.63, "hydrogen_bonds_accepted": 0, "angle_from_the_leaving_atom": 84}, {"atoms": "Si3–F5", "group": "F", "length_ang": 1.672, "bond_order": 0.55, "charge": -0.62, "hydrogen_bonds_accepted": 0, "angle_from_the_leaving_atom": 86}, {"atoms": "Si3–F6", "group": "F", "length_ang": 1.673, "bond_order": 0.53, "charge": -0.63, "hydrogen_bonds_accepted": 0, "angle_from_the_leaving_atom": 85}, {"atoms": "Si3–O7", "group": "OH₂", "length_ang": 1.835, "bond_order": 0.44, "charge": -0.79, "hydrogen_bonds_accepted": 0, "angle_from_the_leaving_atom": 73}, {"atoms": "Si3–O8", "group": "OH", "length_ang": 1.692, "bond_order": 0.65, "charge": -0.89, "hydrogen_bonds_accepted": 1, "angle_from_the_leaving_atom": 173}], "other_changing_bonds": [{"atoms": "C2–H16", "length_ang": 1.525, "bond_order": 0.31}, {"atoms": "O7–H16", "length_ang": 1.138, "bond_order": 0.48}]}, {"point": "the products' complex", "molecules": "SiH₂O₂F₃⁻ + CH₆N⁺ + 2 H₂O", "free_energy_at_25_C_kJ_per_mol": {"ωB97M-V": -160.4, "PBE0-D3(BJ)": -155.2, "r²SCAN-D4": -168.2, "LC-ωPBE-D3(BJ)": -162.0, "CCSD(T)": -158.7, "ωB97M-V in C-PCM": -161.7}, "energy_without_thermal_terms_by_ωB97M-V_kJ_per_mol": -221.8, "centre": "Si3", "centre's_charge": 2.01, "centre's_neighbours": [{"atoms": "Si3–C2", "group": "CH₃(N), which leaves", "length_ang": 4.536, "bond_order": 0, "charge": -0.32}, {"atoms": "Si3–F4", "group": "F", "length_ang": 1.689, "bond_order": 0.5, "charge": -0.65, "hydrogen_bonds_accepted": 0}, {"atoms": "Si3–F5", "group": "F", "length_ang": 1.642, "bond_order": 0.59, "charge": -0.61, "hydrogen_bonds_accepted": 0}, {"atoms": "Si3–F6", "group": "F", "length_ang": 1.714, "bond_order": 0.5, "charge": -0.66, "hydrogen_bonds_accepted": 0}, {"atoms": "Si3–O8", "group": "OH", "length_ang": 1.675, "bond_order": 0.68, "charge": -0.88, "hydrogen_bonds_accepted": 1}, {"atoms": "Si3–O9", "group": "OH", "length_ang": 1.676, "bond_order": 0.68, "charge": -0.89, "hydrogen_bonds_accepted": 1}]}], "barrier": {"at_25_C_kJ_per_mol": {"ωB97M-V": 134.2, "PBE0-D3(BJ)": 135.2, "r²SCAN-D4": 123.9, "LC-ωPBE-D3(BJ)": 137.7, "CCSD(T)": 143.3, "ωB97M-V in C-PCM": 133.1}, "range_over_the_methods_kJ_per_mol": 19.4, "that_range_as_percent_of_ωB97M-V's_barrier": 14, "by_ωB97M-V_it_runs": "from intermediate 1 to saddle 3", "its_parts_by_ωB97M-V_kJ_per_mol": {"energy_in_a_vacuum": 161.5, "the_continuum": -20.7, "zero_point_energy": -9.8, "thermal_enthalpy": -2.7, "minus_T_times_entropy": 6.0}, "the_same_rise_by_the_structures'_B3LYP-D4_kJ_per_mol": 151.1}, "rates": [{"celsius": 25, "barrier_by_ωB97M-V_kJ_per_mol": 134.2, "log10_of_the_rate_per_second_in_pure_water": {"ωB97M-V": -10.7, "PBE0-D3(BJ)": -10.9, "r²SCAN-D4": -8.9, "LC-ωPBE-D3(BJ)": -11.3, "CCSD(T)": -12.3, "ωB97M-V in C-PCM": -10.5}}, {"celsius": 80, "barrier_by_ωB97M-V_kJ_per_mol": 135.2, "log10_of_the_rate_per_second_in_pure_water": {"ωB97M-V": -7.1, "PBE0-D3(BJ)": -7.3, "r²SCAN-D4": -5.6, "LC-ωPBE-D3(BJ)": -7.6, "CCSD(T)": -8.5, "ωB97M-V in C-PCM": -7.0}}, {"celsius": 160, "barrier_by_ωB97M-V_kJ_per_mol": 136.8, "log10_of_the_rate_per_second_in_pure_water": {"ωB97M-V": -3.5, "PBE0-D3(BJ)": -3.7, "r²SCAN-D4": -2.3, "LC-ωPBE-D3(BJ)": -4.0, "CCSD(T)": -4.6, "ωB97M-V in C-PCM": -3.4}}], "net_reaction": {"about": "That bond's reaction with the neutral reagent, between separate molecules in the continuum with no explicit water, each at 1 mol/L but for water, which is pure. Against eight measured equilibria, ωB97M-V's net reactions are 28 kJ/mol (109%) too favourable for the four in which HF replaces a borate's OH, and 6 (47%) off on average for the rest.", "smiles": "NC[Si](F)(F)F + O >> CN + O[Si](F)(F)F", "free_energy_at_25_C_kJ_per_mol": {"ωB97M-V": -104.3, "PBE0-D3(BJ)": -99.7, "r²SCAN-D4": -109.8, "LC-ωPBE-D3(BJ)": -99.3, "CCSD(T)": -108.5, "ωB97M-V in C-PCM": -106.3}, "energy_without_thermal_terms_by_ωB97M-V_kJ_per_mol": -94.0}, "starts_in_the_search": 9074, "series": ["SiF₃ bound to an organic group, in which what changes is the group that leaves", "SiF₃–CH₂NH₂ with each etchant"], "structures_ang": {"the separate cluster": ["N 1.135 0.124 1.022", "C -0.263 0.275 0.592", "Si -0.442 -0.166 -1.182", "F 0.353 0.814 -2.162", "F -1.962 -0.135 -1.673", "F 0.101 -1.630 -1.522", "H 1.262 0.545 1.944", "H 1.379 -0.863 1.120", "H -0.560 1.335 0.673", "H -1.003 -0.297 1.188"], "the reactants' complex": ["N 1.331 -2.042 0.633", "C 0.060 -2.636 0.184", "Si -0.669 -1.732 -1.245", "F 0.412 -1.364 -2.359", "F -1.792 -2.594 -1.982", "F -1.375 -0.358 -0.851", "O 0.900 1.954 -1.385", "O 1.334 0.715 0.984", "O -1.431 3.031 -0.415", "O -1.182 1.555 1.901", "H 1.619 -2.478 1.511", "H 2.076 -2.240 -0.038", "H -0.680 -2.575 1.000", "H 0.137 -3.708 -0.084", "H 1.141 1.479 -0.544", "H 1.321 -0.280 0.887", "H -2.162 2.740 -0.981", "H -0.612 2.688 -0.853", "H -1.153 2.166 2.652", "H 0.475 0.953 1.401", "H -1.355 2.125 1.111", "H 1.606 2.602 -1.526"], "saddle 1": ["N 0.818 0.820 1.544", "C 1.663 -0.374 1.385", "Si 1.680 -1.124 -0.330", "F 2.864 -0.831 -1.385", "F 0.294 -1.498 -1.056", "F 2.153 -2.646 0.051", "O -1.249 1.043 -2.427", "O -1.853 -0.585 1.650", "O -3.015 -0.311 -0.833", "O 1.083 0.956 -0.958", "H -0.154 0.538 1.718", "H 1.127 1.388 2.334", "H 1.407 -1.182 2.093", "H 2.715 -0.110 1.591", "H 1.821 1.482 -1.304", "H -1.497 1.972 -2.547", "H -2.287 -0.490 0.767", "H -2.545 -0.370 2.292", "H -2.393 0.174 -1.432", "H -3.152 -1.172 -1.256", "H -0.401 1.064 -1.924", "H 0.922 1.256 0.025"], "intermediate 1": ["N -2.084 -0.068 -0.170", "C -1.502 1.127 -0.848", "Si 0.288 0.976 -1.450", "F 0.299 -0.735 -1.169", "F 0.292 2.655 -1.788", "F 0.553 0.667 -3.043", "O 1.618 1.114 -0.443", "O -0.875 -0.451 2.307", "O 1.655 -2.713 0.148", "O 1.806 -0.462 1.828", "H -3.090 0.049 0.000", "H -1.962 -0.918 -0.731", "H -1.588 1.971 -0.149", "H -2.137 1.366 -1.714", "H 1.948 2.020 -0.348", "H 1.803 0.157 1.061", "H -1.627 -0.239 0.764", "H -1.074 0.280 2.911", "H 1.208 -2.070 -0.440", "H 2.473 -2.950 -0.316", "H 1.882 -1.341 1.397", "H 0.113 -0.434 2.194"], "saddle 2": ["N 1.032 -1.076 -2.089", "C -0.435 -1.302 -1.906", "Si -1.071 -0.869 -0.134", "F -1.833 -2.317 0.199", "F 0.439 -1.320 0.520", "F -2.453 -0.122 -0.813", "O 0.052 1.140 -0.708", "O -1.384 -0.061 1.350", "O 1.785 1.902 1.228", "O 0.452 0.562 3.183", "H 1.363 -1.326 -3.029", "H 1.579 -1.612 -1.405", "H -0.619 -2.366 -2.114", "H -0.940 -0.713 -2.681", "H -0.599 1.842 -0.858", "H 1.241 -0.080 -1.924", "H 1.362 1.497 2.029", "H 1.813 2.854 1.406", "H 0.024 1.103 3.862", "H -2.190 0.472 1.331", "H -0.274 0.315 2.545", "H 0.656 1.477 0.008"], "intermediate 2": ["N -0.127 -0.700 -2.377", "C -1.274 -0.226 -1.534", "Si -0.746 0.798 0.011", "F -1.168 2.319 -0.628", "F -2.279 0.681 0.737", "F 0.863 1.044 -0.494", "O 1.712 0.425 2.703", "O -0.248 1.973 1.639", "O -0.154 -0.537 1.004", "O 1.285 -2.282 -0.471", "H 0.447 0.085 -2.704", "H -0.438 -1.219 -3.207", "H -1.932 0.358 -2.193", "H -1.826 -1.128 -1.233", "H 1.122 -0.152 2.155", "H 1.566 0.145 3.620", "H -0.868 -0.982 1.483", "H 0.825 -1.687 0.177", "H 0.525 1.612 2.145", "H -0.012 2.877 1.375", "H 0.500 -1.329 -1.827", "H 2.227 -2.075 -0.382"], "saddle 3": ["N -0.590 -1.444 2.792", "C -0.225 -1.689 1.357", "Si 0.802 0.315 0.406", "F 0.264 1.048 1.825", "F 2.193 -0.167 1.197", "F 1.172 -0.672 -0.893", "O -0.953 0.322 -0.132", "O 1.336 1.723 -0.366", "O -1.279 0.129 -2.791", "O 0.666 2.032 -2.995", "H 0.039 -0.752 3.217", "H -0.563 -2.289 3.379", "H 0.748 -2.194 1.353", "H -0.955 -2.419 0.968", "H -1.107 0.173 -1.110", "H -0.881 -0.652 0.451", "H -2.128 0.496 -3.082", "H 1.201 2.537 0.139", "H -0.606 0.827 -2.998", "H -1.537 -1.054 2.875", "H 0.971 1.949 -2.056", "H 1.433 1.784 -3.534"], "the products' complex": ["N -0.242 -1.629 1.029", "C -0.576 -1.347 2.445", "Si 1.761 1.400 -0.306", "F 0.269 1.410 0.487", "F 2.266 2.661 0.617", "F 3.282 1.394 -1.097", "O -1.621 1.176 -2.310", "O 0.978 1.741 -1.747", "O 2.015 -0.155 0.264", "O -2.386 -0.794 -0.585", "H -1.021 -1.337 0.390", "H -0.078 -2.630 0.878", "H -1.483 -1.899 2.720", "H 0.259 -1.658 3.084", "H -2.129 1.988 -2.164", "H -2.124 -0.083 -1.225", "H 1.561 1.805 -2.517", "H -0.685 1.417 -2.099", "H -0.748 -0.270 2.557", "H 2.842 -0.569 -0.024", "H -2.762 -1.501 -1.131", "H 0.623 -1.120 0.734"]}, "run_times": ["search by a learned potential (OrbMol-v2) plus a model of solvation, 2 runs (12 to 22 atoms): 287 to 1,580 s each on 16 vCPUs (AMD EPYC).", "convergence of saddles, with the descents to their ends, by B3LYP-D4 in C-PCM water, in PySCF, 4 runs (22 atoms): 549 to 716 s each on 8 vCPUs (AMD EPYC, Intel Xeon).", "relaxation of the lowest candidates by B3LYP-D4 in C-PCM water, in PySCF, 4 runs (22 atoms): 214 to 292 s each on 8 vCPUs (AMD EPYC, Intel Xeon).", "vibrations by B3LYP-D4 in C-PCM water, in PySCF, 7 runs (22 atoms): 358 to 592 s each on 16 vCPUs (AMD EPYC, Intel Xeon).", "search by a learned potential (OrbMol-v2) plus a model of solvation, 4 runs (3 to 10 atoms): 10 to 93 s each on 4 vCPUs (AMD EPYC).", "relaxation of the lowest candidates by B3LYP-D4 in C-PCM water, in PySCF, 5 runs (3 to 12 atoms): 12 to 133 s each on 4 vCPUs (AMD EPYC).", "vibrations by B3LYP-D4 in C-PCM water, in PySCF, 5 runs (3 to 12 atoms): 7 to 235 s each on 4 vCPUs (AMD EPYC, Intel Xeon).", "def2-TZVPD single points in PySCF, in four functionals in SMD water, and in ωB97M-V also in C-PCM and a vacuum, 12 runs (3 to 22 atoms): 18 to 687 s each on 4 vCPUs (AMD EPYC, Intel Xeon)."]}